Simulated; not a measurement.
{"title": "A matched pair for the selective deposition of Mo: MoOF₄, with no inhibitor, on Mo(110) and on Ta₂O₅", "precursor": "MoOF₄ [tetrafluorooxomolybdenum]", "co-reactant": "H₂ [hydrogen]", "series": ["Selective deposition: each precursor, with no inhibitor, on two surfaces. The first is bare Mo(110), and the second is amorphous Ta₂O₅ with 4.7 OH per nm²", "Selective deposition: MoOF₄ [tetrafluorooxomolybdenum], with no inhibitor, on two surfaces. The first is bare Mo(110), and the second is each member in turn"], "method": "Plane-wave PAW DFT, on periodic slabs. Learned potentials quenched any glass and proposed the poses and paths, and r²SCAN+rVV10 refined the lowest, so it gives the structures, bond lengths and charges. The other functionals' energies are single points on those structures, with hybrids only where the slab has a gap. A lower pose or path may exist, and only a few sorts of first reaction were searched.", "known_errors": "Such calculations failed our test of whether they predict a measured selectivity. A kinetic rule, which we fixed beforehand, turned their energies into a call of growth on one surface, on the other, or with no selectivity. It was right for 22 of 50 published cases (44%), where always saying “no selectivity” is right for 25. Of the 25 selective cases it got 6 and had 3 backwards, and it called 9 of the other 25 selective. Where all the functionals agreed it was right for 19 of 38. On 24 further cases it got 11, as does that same guess. This tests the slabs, the energies and that rule together, and says nothing of any one energy's accuracy. The simpler comparisons of rates that are given here weren't tested themselves, and neither they nor the methods' agreement should be read as a forecast of whether or where a film grows. Each surface is one small, ideal patch, which is taken to stay as it is. A rate is that of the most reactive site that was found, however scarce, so a face with few such sites can seem as reactive as one with many. Steps, grain boundaries, dirt, later reactions, the precursor's decomposition in the gas and the growth of nuclei are left out, so a ratio of first steps' rates isn't a film's selectivity. This method's transition states missed our check against measurements: r²SCAN+rVV10 put 18 of 19, mostly of small molecules on silicon and metals, lower against the gas than experiments do, and was off by 0.38 eV on average (76% of their mean size, or 3.7 decades in a rate at 250 °C), and rev-vdW-DF2 by 0.30 eV (59%). A second check judged r²SCAN+rVV10's mean errors by pass marks that we fixed beforehand. Its measurements are mostly of small molecules, and its desorptions mostly of weakly bound ones, near 200 K. The 55 free-energy barriers to desorption from metals were 22% off, mostly too high, which passes, but is no better than guessing one value for all (rev-vdW-DF2 was 30% off, mostly too low, and misses). Without Au and Ag r²SCAN+rVV10's error is 32%, which would miss. The 31 on bare oxides and graphite were 18% off, which passes (rev-vdW-DF2 was 29% off, and misses). The 20 prefactors of desorption were 1.5 decades off, mostly too high, which only just passes, but is no better than guessing one value for all. The 16 free-energy barriers to a first reaction on metals were 26% off, mostly too low, which misses (rev-vdW-DF2 was 26% off, mostly too low, and misses). The 14 free-energy barriers to a layer's decomposition on metals were 51% off, mostly too high, which misses, and is no better than guessing one value for all (rev-vdW-DF2 was 50% off, and misses). The worst was four times too high, in a perfect layer that left its fragments no free site, and 3 more layers gave no value. The 10 chances that a precursor reacts at a collision were 4.2 decades off, too high in 8, which misses, and is no better than guessing one value for all (rev-vdW-DF2 was 4.0 decades off, too high in 8, and misses). About half of those references are our estimates from the dose that saturates a face, whereas the calculation is for its best site. The 12 chances that H₂ or CH₄ reacts at a collision with a metal were 1.6 decades off, too high in 12, which passes (rev-vdW-DF2 was 1.0 decades off, too high in 10, and passes). The 43 full layers' densities were 27% off, which misses. On metals the outcome was right for 42 of 43 molecules that react on heating, and 18 of 27 that leave whole, which misses. Another 5 of its slowest cases hadn't ended. No rate was checked for a precursor of Mo, Ru or Hf, on a native oxide, or for any precursor on a layer. The Ta₂O₅ slab isn't in its lowest form. The values here count from the slab as it was prepared, unless they say otherwise.", "definitions": "Energies are electronic ones, in eV, with no zero-point term. A binding energy, a top and a reaction energy count from the surface and the molecule apart, and are negative where they lie lower. A reaction's top is its highest saddle, or what stands in for one, and its products may lie higher still. Its barrier is that top above the whole molecule's bound state, as it's given. No barrier was searched between that state and the gas or a path's start, so the desorption barrier is taken as the binding's size. A reaction's values are those of the site where its path was followed, and its product may lie lower at another. A table of the fastest reaction's rates takes each method's own fastest at each temperature. Where an earlier saddle is given, though, it does lie between the gas and the bound state, and the top is the highest after it. A star marks what is bound to the surface, and ·H a molecule or ligand that has taken up a hydrogen.", "rates": {"about": "Rates are by transition-state theory, from each named method's energies on r²SCAN+rVV10's structures, with a value for each temperature. The spread is the range of the methods' logarithms. rev-vdW-DF2 and optB88-vdW are close kin, so their agreement shows little. Gases are ideal, with their translation, rigid rotation, symmetry number and spin. Calculated vibrations are r²SCAN+rVV10's harmonic ones, of the whole molecule and of the surface's light atoms that it engages. A small imaginary one counts as real, and any under 50 cm⁻¹ is raised to that. Estimated vibrations come from a rule of ours, which turns a gas's rigid motions into soft vibrations and is fitted to calculated ones, so their prefactors are only typical ones. On 919 calculated states, most of them outside that fit, it misses the free energy's thermal part by 12% on average (about 13-fold in a rate at 280 °C), and by far more with bulky ligands, so it's shifted to match a like calculated state where there is one. Where H₂ meets a precursor's fragment, the estimate for a top or an added product is instead the median of the like calculated ones, which misses those by 7% on average. Every site is taken to cover 0.2 nm², to match the calculated one, to ignore its neighbours and to trap each molecule that strikes it while it's empty. Desorption follows from that by detailed balance. Where an earlier saddle lies between the gas and the bound molecule, desorption has to cross that too. “At once” marks a constant over kT/h, about 10¹³ s⁻¹, where this theory fails and no spread is given. A reaction's rate is how fast an unreacted site is converted for good, if that were its only reaction. A product can fall back until its by-product leaves, or until a further step uses it up, which is assumed to take a second. Only the time that a site spends unreacted is counted, so a rate can exceed that step's. An H atom that splits off an arriving molecule on a metal is assumed not to return. The rate includes the wait for a molecule, so it can't exceed the collisions, and methods that all reach that limit may still differ on the barrier. Tunnelling, other conformers and a weakly bound molecule's free gliding are left out, so the spread isn't the whole error. These are single steps on an ideal face, and not rates of growth.", "celsius": [250, 400, 550], "pressures_Pa": {"precursor": 10, "co-reactant": 100}}, "surfaces": {"Mo(110)": {"is": "bare Mo(110)", "work_function_eV": {"r²SCAN+rVV10": 4.74}}, "Ta₂O₅": {"is": "amorphous Ta₂O₅ with 4.7 OH per nm²", "note": "This is one patch of 1.3 nm² of one glass, whose sites differ from each other and from other patches'.", "slab's_band_edges_from_the_vacuum_eV": {"r²SCAN+rVV10": {"highest_filled": -6.63, "lowest_empty": -2.87}, "HSE06-D3(BJ)": {"highest_filled": -7.41, "lowest_empty": -2.54}}}}, "precursor_on_the_clean_surfaces": {"Mo(110)": {"cell": "1.12 nm², 64 atoms before the gas, 3×3 k-points and 570 eV", "whole_molecule": "No adsorbed state in which it stays whole is given.", "fastest_reaction_by_r²SCAN+rVV10_at_400_C": {"equation": "MoOF₄ → MoOF₃* + F*", "doubts": ["Some of these results are doubtful; see the notes after them."], "sort": "scission of its Mo–F bond", "bader_charge_of_the_gas's_atoms_at_its_end_e": -2.09, "vibrations": "calculated", "notes_on_the_results": {"doubts": ["No barrier was found on the path to its product, so its rate is an upper limit.", "Its reaction energy is that of a lower form of the product, to which no way was calculated."]}}, "log10_rate_of_the_fastest_reaction_per_site_per_second": {"r²SCAN+rVV10": [4.2, 4.2, 4.1], "rev-vdW-DF2": [4.2, 4.2, 4.1], "optB88-vdW": [4.2, 4.2, 4.1], "spread": [0.0, 0.0, 0.0]}, "other_reactions": [{"equation": "MoOF₄ → MoF₄* + O*", "doubts": ["Some of these results are doubtful; see the notes after them."], "notes_on_the_results": {"doubts": ["Another proposed path, which might be lower, came to nothing in DFT.", "One of its bonds parts where no saddle was located, so its saddle is that of another stage."]}}], "notes_on_the_results": {"doubts": ["No bound state of the whole molecule was found, as the poses that DFT relaxed reacted."]}}}, "co_reactant_on_the_clean_surface": {"Mo(110)": {"cell": "1.12 nm², 64 atoms before the gas, 3×3 k-points and 510 eV", "whole_molecule": {"held_by": "2 bonds between its H and the face's Mo", "shortest_distances_Å": {"its H to the face's Mo": 1.88}, "its_most_stretched_bond": "H–H, by 17%", "bader_charge_of_the_bound_molecule_e": -0.17, "binding_energy_eV": {"r²SCAN+rVV10": -0.5, "rev-vdW-DF2": -0.4, "optB88-vdW": -0.35, "spread": "0.15 eV (30%)"}, "vibrations": "calculated", "desorption": {"log10_prefactor_per_second_at_400_C": 14.4, "log10_rate_constant_per_second": {"r²SCAN+rVV10": [10.2, 11.2, 11.7], "rev-vdW-DF2": [11.1, 11.9, 12.3], "optB88-vdW": [11.6, 12.3, 12.6], "spread": [1.4, 1.1, 0.9]}}}, "fastest_reaction_by_r²SCAN+rVV10_at_400_C": {"equation": "H₂ → H* + H*", "doubts": ["Some of these results are doubtful; see the notes after them."], "sort": "scission of its H–H bond", "lengths_at_its_top_Å": {"H–H, parting": 1.06}, "bader_charge_of_the_gas's_atoms_at_its_end_e": -0.98, "barrier_eV": {"r²SCAN+rVV10": 0.05, "rev-vdW-DF2": 0.07, "optB88-vdW": 0.08, "spread": "0.03 eV"}, "top_eV": {"r²SCAN+rVV10": -0.45, "rev-vdW-DF2": -0.34, "optB88-vdW": -0.27, "spread": "0.18 eV (40%)"}, "reaction_energy_eV": {"r²SCAN+rVV10": -1.62, "rev-vdW-DF2": -1.41, "optB88-vdW": -1.33, "spread": "0.29 eV (18%)"}, "vibrations": "calculated", "log10_prefactor_per_second_at_400_C": 13.0, "notes_on_the_results": {"doubts": ["By r²SCAN+rVV10 at 400 °C its H could return within a second, so its rate holds only if that H is carried off."]}}, "log10_rate_of_the_fastest_reaction_per_site_per_second": {"r²SCAN+rVV10": [6.2, 6.2, 6.1], "rev-vdW-DF2": [6.2, 6.1, 6.0], "optB88-vdW": [6.2, 6.0, 5.9], "spread": [0.0, 0.2, 0.2]}}}, "co_reactant_on_what_the_precursor_leaves_at_250_C": {"Ta₂O₅": {"the_fragment": "It's the product of O–H* + MoOF₄ → O–MoOF₃* + HF. The fragment is taken as given. By r²SCAN+rVV10 at 250 °C and 10 Pa it forms at 10^4.2 s⁻¹ for each site. That first reaction has doubts of its own. An atom that is called the face's may be the fragment's.", "whole_molecule": {"held_by": "no bond or hydrogen bond, going by distances", "shortest_distances_Å": {"its H to the face's O": 2.8}, "bader_charge_of_the_bound_molecule_e": 0.0, "binding_energy_eV": {"r²SCAN+rVV10": -0.06, "rev-vdW-DF2": -0.07, "optB88-vdW": -0.1, "HSE06-D3(BJ)": -0.08, "ωB97M-V": -0.08, "spread": "0.04 eV"}, "vibrations": "calculated", "desorption": {"log10_prefactor_per_second_at_400_C": 11.9, "log10_rate_constant_per_second": {"r²SCAN+rVV10": [12.4, 12.3, 12.2], "rev-vdW-DF2": [12.4, 12.3, 12.2], "optB88-vdW": [12.1, 12.1, 12.0], "HSE06-D3(BJ)": [12.2, 12.2, 12.1], "ωB97M-V": [12.2, 12.2, 12.1], "spread": [0.3, 0.2, 0.2]}}}, "fastest_reaction_by_r²SCAN+rVV10_at_400_C": {"equation": "MoOF₃* + H₂ → MoHOF₂* + HF", "doubts": ["Where a top has no imaginary vibration, its softest one is taken as the reaction's.", "Some of these results are doubtful; see the notes after them."], "sort": "transfer of its hydrogen to the fragment's F", "lengths_at_its_top_Å": {"H–H, parting": 0.87, "H–F, forming": 1.27, "Mo–H, forming": 1.91}, "top_eV": {"r²SCAN+rVV10": 1.2, "rev-vdW-DF2": 1.19, "optB88-vdW": 1.2, "HSE06-D3(BJ)": 1.22, "ωB97M-V": 1.3, "spread": "0.11 eV (9%)"}, "reaction_energy_with_the_by_product_in_the_gas_eV": {"r²SCAN+rVV10": 1.56, "rev-vdW-DF2": 1.45, "optB88-vdW": 1.53, "HSE06-D3(BJ)": 1.24, "ωB97M-V": 1.32, "spread": "0.32 eV (21%)"}, "desorption_barrier_of_the_by_product_eV": {"r²SCAN+rVV10": 0.44, "rev-vdW-DF2": 0.34, "optB88-vdW": 0.38, "HSE06-D3(BJ)": 0.21, "ωB97M-V": 0.19, "spread": "0.25 eV (57%)"}, "vibrations": "calculated", "log10_prefactor_per_second_at_400_C": 9.4, "notes_on_the_results": {"doubts": ["Its top has no imaginary vibration among the atoms that were moved, so it's very flat, or needs more of the face to move."]}}, "log10_rate_of_the_fastest_reaction_per_site_per_second": {"r²SCAN+rVV10": [-9.2, -6.2, -4.4], "rev-vdW-DF2": [-8.7, -5.9, -4.2], "optB88-vdW": [-9.0, -6.1, -4.3], "HSE06-D3(BJ)": [-8.9, -6.1, -4.4], "ωB97M-V": [-9.7, -6.8, -4.9], "spread": [1.0, 0.9, 0.7]}, "other_reactions": [{"equation": "MoOF₃* + H₂ → MoHF₃(OH)*", "r²SCAN+rVV10": {"top_eV": 2.19, "reaction_energy_eV": 1.08}, "notes_on_the_results": {"doubts": ["At 400 °C its product mostly falls back."]}}]}}, "comparison": {"about": "These are calculated steps on ideal slabs, and no forecast of whether or where a film grows, even where the methods agree. A rule that we built on such steps called 22 of 50 published cases of selective deposition rightly (44%), where always saying “no selectivity” gets 25. What follows comes from the same states as the rates above. The precursor's uptake is how often an empty site gains it for at least a second. Where the bound molecule stays that long, every collision is assumed to count, less any that a calculated saddle before that state turns back. Otherwise it's the collisions times the chance of its likeliest reaction that leaves its central atom there. It has a range where a product can fall back or carry that atom off, or where the whole molecule, if it ignored its neighbours, would fill most sites but leaves within a second, as the further step that uses that state up takes a second or no time. Where r²SCAN+rVV10 has a by-product leave within that second, its calculated exit is the further step, and gives no range.", "log10_of_the_precursor's_uptake_on_Mo(110)_over_that_on_Ta₂O₅": {"r²SCAN+rVV10": [0.0, 0.0, 0.0], "rev-vdW-DF2": [0.0, 0.0, 0.2], "optB88-vdW": [0.0, 0.0, 0.0], "spread": [0.0, 0.0, 0.2]}, "at_400_C": "By r²SCAN+rVV10, on Mo(110) the precursor is taken up by reacting (MoOF₄ → MoOF₃* + F*), at about 10^4 s⁻¹. On Mo(110) DFT didn't search for a barrier on the way to that path's start, so the rate may be too high. On Ta₂O₅ the precursor is taken up by reacting (O–H* + MoOF₄ → O–MoOF₃* + HF), at about 10^4 s⁻¹. Its calculated uptake is within tenfold on the two by all 3 methods. It's over 1 s⁻¹ on both by all 3 methods."}, "run_times": {"about": "Measured hours of all the calculations that this pair draws on, most of which other records share. A card is a GPU.", "programs": ["dft", "dft", "PET-MAD-S 1.6.0", "simple-dftd3 1.7"], "r²SCAN+rVV10": {"core_hours": 506.77}, "rev-vdW-DF2": {"core_hours": 38.25}, "optB88-vdW": {"core_hours": 44.8}, "HSE06-D3(BJ)": {"core_hours": 52.72, "card_hours": 0.05}, "ωB97M-V": {"core_hours": 266.82, "card_hours": 0.12}, "searches, and other runs": {"core_hours": 195.83, "card_hours": 0.15}}}